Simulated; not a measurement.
{"guest": "I", "face": "IrSi(011)", "about": "I in place of Si, from the face inwards. That bears on whether it gathers at the face of a growing film of IrSi, or is buried in it. The face was cut from the crystal with a = 5.56, b = 3.29, c = 6.27 Å, with Si outermost.", "method": "Plane-wave PAW DFT in VASP 6.6.1, with its usual datasets at 450 eV. rev-vdW-DF2 made the structures, from the proposals of the learned potential PET-MAD. RPBE, BEEF-vdW and r²SCAN+rVV10 are single points on those, with all lengths scaled to each one's own lattice. The face is an ideal one, in a small cell with no other defect, and energies are electronic unless they say otherwise. The slab is Ir32Si32, 10.3 Å thick with its lowest 20 atoms held, in a cell of 0.79 nm² by 24.1 Å. Its k-mesh is 3×3 for structures and 4×4 shifted for energies, which are extrapolated from a Gaussian smearing of 0.2 eV, and have a dipole correction. The slab's runs have no spin, and each state was tested for a magnet from one start in rev-vdW-DF2. Against rev-vdW-DF2's, lengths are +0.6% in RPBE, +0.3% in BEEF-vdW, -0.5% in r²SCAN+rVV10. The guest is counted from HI less ½ H2, in the gas, and the atom that it replaces from solid Si, which needn't be in equilibrium with this compound.", "search": "One Si atom was replaced in each of 4 of its planes. At each site, PET-MAD relaxed 32 starts up to 1.5 Å off the site, and DFT the lowest one or two that stayed within 2.4 Å of it and left the other atoms on theirs. Any structure in which whole planes of the film had slid was set aside, even if lower, since these values are for the unfaulted film. The guest may be lower between the atoms, on top of the face, or where a neighbour has filled the site, none of which is sought here, and nor is any barrier.", "known_errors": ["Our check against measurements, mostly quoted ones, had only lone atoms in pure metals, with no halogen and only two on a lattice site. It added the interstitials' zero-point energies. For the deepest H's energy against the enthalpy of solution in the bulk, in 14 cases (H), rev-vdW-DF2 was off by a mean 0.11 eV (24% of their mean size), and by 21% in the changes between them, which met our mark. The first figure is 42% in RPBE, 52% in BEEF-vdW and 23% in r²SCAN+rVV10. For the face's state against the deepest, beside the enthalpy of segregation, in 15 cases (C, S, Si and H), rev-vdW-DF2 was off by a mean 0.29 eV (23% of their mean size), and by 56% in the changes between them, which missed our mark. The first figure is 25% in RPBE, 25% in BEEF-vdW and 30% in r²SCAN+rVV10. Those on a lattice site were off by 0.70 eV (50%) and 0.75 eV (79%), against measurements that we had marked beforehand as weak.", "In random samples, the differences between a case's states and tops moved by a mean 0.01 eV (1% of their mean size) and at most 0.10 eV, in 174 cases, with two more k-points each way in rev-vdW-DF2. Lone atoms' formation energies then moved by a mean 0.01 eV (1% of their mean size) and at most 0.14 eV, in 171 cases. The Bader charges' grid wasn't tested.", "Our DFT code, a second code with its own datasets, differed on the energies between states and tops by a mean 0.02 eV (1% of their mean size) and at most 0.14 eV, in 122 cases, and in r²SCAN+rVV10 by a mean 0.02 eV (1% of their mean size) and at most 0.15 eV, in 122 cases. It didn't repeat the formation energies.", "On lattice sites, a larger slab moved those differences in rev-vdW-DF2 by a mean 0.11 eV (13% of their mean size) and at most 0.53 eV, in 18 cases, and the formation energies by a mean 0.09 eV (5% of their mean size) and at most 0.59 eV, in 20 cases.", "Between the atoms, a larger slab moved those differences in rev-vdW-DF2 by a mean 0.08 eV (4% of their mean size) and at most 0.37 eV, in 9 cases, and the formation energies by a mean 0.05 eV (4% of their mean size) and at most 0.20 eV, in 9 cases.", "With three times the starts, on the same potential, 1 of 119 states and 1 of 15 tops were new or over 0.05 eV lower."], "sites": [{"site_under_the_outermost_atoms_Å": 0.0, "the_guest_lies": "in the site", "formation_energy_eV": {"rev-vdW-DF2": -0.01, "RPBE": 0.68, "BEEF-vdW": 0.19, "r²SCAN+rVV10": 0.09, "range": "0.69 eV, 285% of their mean size", "signs": "too near zero to tell"}, "energy_over_that_at_4.5_Å_eV": {"rev-vdW-DF2": -3.27, "RPBE": -3.28, "BEEF-vdW": -3.45, "r²SCAN+rVV10": -3.53, "range": "0.26 eV, 8% of their mean size", "signs": "agree"}, "in_rev-vdW-DF2": {"move_off_the_site_Å": 0.75, "height_over_the_clean_face's_outermost_atoms_Å": 0.74, "nearest_neighbours_Å": {"Ir": [2.75, 2.75, 2.78, 2.84], "Si": [3.11]}, "bader_charge_e": 0.11, "largest_move_of_a_film_atom_Å": 0.16, "it_and_its_neighbours_Å": "I 0.00 0.00 0.74; Ir -2.33 0.45 -0.63; Ir 2.31 0.49 -0.67; Ir 0.99 -1.99 -0.92; Ir -0.21 2.33 -0.86; Si -1.34 -1.60 -1.56"}}, {"site_under_the_outermost_atoms_Å": 1.5, "the_guest_lies": "in the site", "formation_energy_eV": {"rev-vdW-DF2": 3.34, "RPBE": 4.09, "BEEF-vdW": 3.72, "r²SCAN+rVV10": 3.77, "range": "0.75 eV, 20% of their mean size", "signs": "agree"}, "energy_over_that_at_4.5_Å_eV": {"rev-vdW-DF2": 0.09, "RPBE": 0.14, "BEEF-vdW": 0.08, "r²SCAN+rVV10": 0.15, "range": "0.07 eV, 61% of their mean size", "signs": "agree"}, "in_rev-vdW-DF2": {"move_off_the_site_Å": 0.32, "height_over_the_clean_face's_outermost_atoms_Å": -1.47, "nearest_neighbours_Å": {"Ir": [2.58, 2.58, 2.6, 2.61, 2.64, 2.76], "Si": [2.89, 3.05]}, "bader_charge_e": 0.34, "largest_move_of_a_film_atom_Å": 0.51, "it_and_its_neighbours_Å": "I 0.00 0.00 -1.47; Ir 0.95 -2.18 -0.47; Ir -2.32 0.51 -0.46; Ir -0.11 2.45 -0.61; Ir 2.32 0.43 -0.34; Ir -0.49 -0.94 -3.89; Ir 0.89 1.60 -3.54; Si -1.39 -1.68 0.43; Si -2.79 -0.57 -2.57"}}, {"site_under_the_outermost_atoms_Å": 2.7, "the_guest_lies": "in the site", "formation_energy_eV": {"rev-vdW-DF2": 3.81, "RPBE": 4.52, "BEEF-vdW": 4.17, "r²SCAN+rVV10": 4.26, "range": "0.71 eV, 17% of their mean size", "signs": "agree"}, "energy_over_that_at_4.5_Å_eV": {"rev-vdW-DF2": 0.55, "RPBE": 0.57, "BEEF-vdW": 0.54, "r²SCAN+rVV10": 0.63, "range": "0.09 eV, 16% of their mean size", "signs": "agree"}, "in_rev-vdW-DF2": {"move_off_the_site_Å": 0.26, "height_over_the_clean_face's_outermost_atoms_Å": -2.46, "nearest_neighbours_Å": {"Ir": [2.6, 2.62, 2.62, 2.64, 2.65, 2.69], "Si": [3.02, 3.07]}, "bader_charge_e": 0.47, "largest_move_of_a_film_atom_Å": 0.53, "it_and_its_neighbours_Å": "I 0.00 0.00 -2.46; Ir 0.54 1.08 -0.15; Ir 0.25 -2.40 -3.46; Ir -1.00 2.18 -3.53; Ir 2.37 -0.45 -3.53; Ir -0.79 -1.48 -0.41; Ir -2.33 -0.41 -3.73; Si 1.43 1.68 -4.52; Si 2.76 0.65 -1.29"}}, {"site_under_the_outermost_atoms_Å": 4.5, "the_guest_lies": "in the site", "formation_energy_eV": {"rev-vdW-DF2": 3.25, "RPBE": 3.95, "BEEF-vdW": 3.63, "r²SCAN+rVV10": 3.63, "range": "0.70 eV, 19% of their mean size", "signs": "agree"}, "in_rev-vdW-DF2": {"move_off_the_site_Å": 0.39, "height_over_the_clean_face's_outermost_atoms_Å": -4.41, "nearest_neighbours_Å": {"Ir": [2.59, 2.59, 2.61, 2.64, 2.71, 2.74], "Si": [3.03, 3.05]}, "bader_charge_e": 0.36, "largest_move_of_a_film_atom_Å": 0.62, "it_and_its_neighbours_Å": "I 0.00 0.00 -4.41; Ir -0.50 -0.91 -6.77; Ir -2.30 0.47 -3.31; Ir 1.10 -2.14 -3.38; Ir -0.20 2.44 -3.43; Ir 2.40 0.46 -3.24; Ir 0.87 1.64 -6.42; Si -1.45 -1.68 -2.34; Si -2.80 -0.52 -5.50"}}], "doubts": ["Some of these results are doubtful; see the notes after them."], "notes_on_the_results": {"doubts": ["The state at 1.5 Å has a whole plane of the film shifted sideways by 0.3 Å, so its energy may depend on the slab's size.", "The state at 1.5 Å isn't the lowest that was found. A structure with the guest over 2.4 Å from the site lies 1.69 eV lower, in rev-vdW-DF2 on the structures' mesh, and such structures weren't sought for themselves.", "The state at 2.7 Å has a whole plane of the film shifted sideways by 0.3 Å, so its energy may depend on the slab's size.", "The state at 4.5 Å has a whole plane of the film shifted sideways by 0.4 Å, so its energy may depend on the slab's size."]}, "run_times": ["rev-vdW-DF2 single points on a crystal at several volumes in VASP, 2 runs (2 to 8 atoms): 395 to 931 s each on 16 vCPUs (AMD EPYC).", "RPBE single points on a crystal at several volumes in VASP, 2 runs (2 to 8 atoms): 23 to 225 s each on 16 vCPUs (AMD EPYC).", "BEEF-vdW single points on a crystal at several volumes in VASP, 2 runs (2 to 8 atoms): 395 to 875 s each on 16 vCPUs (AMD EPYC).", "r²SCAN+rVV10 single points on a crystal at several volumes in VASP, 2 runs (2 to 8 atoms): 367 to 589 s each on 16 vCPUs (AMD EPYC).", "a search with the learned potential PET-MAD, 5 runs (64 atoms): 76 to 142 s each on 16 vCPUs (AMD EPYC).", "rev-vdW-DF2 relaxation of a slab in VASP, with the learned potential PET-MAD choosing the steps, 8 runs (64 atoms): 592 to 2,183 s each on 16 vCPUs (AMD EPYC, Intel Xeon).", "rev-vdW-DF2 single point on a slab in VASP, with Bader's charges by critic2, 5 runs (64 atoms): 418 to 665 s each on 16 vCPUs (AMD EPYC, Intel Xeon).", "RPBE, BEEF-vdW and r²SCAN+rVV10 single points on a slab in VASP, 5 runs (64 atoms): 1,729 to 3,296 s each on 16 vCPUs (AMD EPYC).", "rev-vdW-DF2 test for spin in VASP, 5 runs (64 atoms): 972 to 1,572 s each on 16 vCPUs (AMD EPYC, Intel Xeon).", "rev-vdW-DF2 relaxation of a molecule, and its single points in four functionals, in VASP, 2 runs (2 atoms): 132 to 291 s each on 16 vCPUs (AMD EPYC, Intel Xeon)."]}